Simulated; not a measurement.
{"formula": "CsYTe3O8", "space_group": "R-3", "property": "relaxed structure and ground state", "method": {"name": "MS2", "program": "VASP 6.6.1", "in_general": "The crystal is relaxed with density functional theory in VASP, a plane-wave PAW code, using MS2, a meta-GGA functional, with spin. DFT starts from a learned potential's guess (PET-MAD or PET-OMat) where that lies near the starting structure, and from the starting structure too where the guess goes far. A few collinear magnetic orders are tried wherever a moment survives, and the relaxation keeps the starting symmetry unless such an order lowers it. All this is at 0 K, for perfectly ordered crystals, without zero-point energy, spin–orbit coupling, a Hubbard U or long-range dispersion forces. VASP gives the energies, forces and stresses, and our own optimiser moves the atoms and the cell, with the stress corrected for the finite cutoff. In our tests, runs on one structure settled in states up to 0.17 eV per atom apart, and volumes were up to 8% too small."}, "values": {"volume_Å3_per_atom": 17.26, "density_g_per_cm3": 5.42, "formation_energy_eV_per_atom": -1.779, "band_gap_eV": 3.62, "least_direct_gap_eV": 3.67, "magnetic_order": "none"}, "structure": {"cell": {"a": 7.317, "c": 29.031}, "sites": [["Cs", "6c", 0, 0, 0.1424], ["Y", "3a", 0, 0, 0], ["Y", "3b", 0, 0, 0.5], ["Te", "18f", 0.0012, 0.4991, 0.9407], ["O", "6c", 0, 0, 0.2613], ["O", "6c", 0, 0, 0.3826], ["O", "18f", 0.0059, 0.2479, 0.9509], ["O", "18f", 0.0406, 0.5174, 0.1226]], "relaxed_in": "MS2", "starting_structure": "a measured one from the Crystallography Open Database", "before_relaxation": {"space_group": "R-3", "cell": {"a": 7.377, "c": 28.933}, "sites": [["Cs", "6c", 0, 0, 0.1426], ["Y", "3a", 0, 0, 0], ["Y", "3b", 0, 0, 0.5], ["Te", "18f", 0.0017, 0.4951, 0.94], ["O", "6c", 0, 0, 0.2593], ["O", "6c", 0, 0, 0.3819], ["O", "18f", 0.0063, 0.2477, 0.9513], ["O", "18f", 0.0424, 0.5274, 0.1228]]}}, "measured": ["Measured at 298 K: a = 7.377 Å and c = 28.933 Å (Kim et al., Inorganic Chemistry, 2014; COD 4341956). The relaxed volume is 1.3% smaller. In the measured cell, the relaxed fractional coordinates put every atom within 0.07 Å of its measured place."], "notes_on_the_results": {"notes": ["Relaxed CsYTe₃O₈: space group R-3, 26 atoms in the primitive cell, 17.26 Å³ per atom, 5.42 g/cm³", "Neighbours: Cs has 13 O at 3.09 to 3.73 Å. Y1 has 6 O at 2.29 Å [YO₆ octahedron, angles 85 to 95°]. Y2 has 6 O at 2.25 Å [YO₆ octahedron]. Te has 4 O (1 at 1.86, 1 at 1.88 and 2 at 2.14 Å, the nearest two 100° apart). O1 has 3 Te at 2.14 Å and 1 Cs at 3.45 Å. O2 has 3 Te at 2.14 Å. O3 has 1 Te at 1.88 Å, 1 Y at 2.29 Å and 1 Cs at 3.25 Å. O4 has 1 Te at 1.86 Å, 1 Y at 2.25 Å and 3 Cs (1 at 3.09, 1 at 3.69 and 1 at 3.73 Å).", "Formation energy: −1.779 eV per atom, from bcc Cs (space group Im-3m), hcp Y (space group P6_3/mmc, ferromagnetic in MS2, unlike the real metal), trigonal Te (space group P3_121) and O₂ molecules.", "Magnetism: no moments survive from a start with parallel spins.", "Band gap (MS2): 3.62 eV, indirect, from a point near k = (0, 0.39, 0.54) to a point near k = (0.33, 0.29, 0.41). At their nearest, the two edges' k-points lie 0.29 Å⁻¹ apart. The least direct gap is 3.67 eV, at a point near k = (0.49, −0.18, 0.16). Here k is in the reciprocal axes of the conventional cell."]}, "run_times": {"this_calculation": ["VASP, MS2 single point (26 atoms, 16 k-points, spin-polarised, light settings): 7.8 min on 4 vCPUs (AMD EPYC).", "VASP, MS2 single point (26 atoms, 49 k-points): 3.6 min on 16 vCPUs (AMD EPYC).", "The learned potential PET-OMat, finite-difference Hessian to precondition DFT's relaxation (26 atoms): 10 s on 4 vCPUs (Intel Xeon).", "VASP, MS2 relaxation (26 atoms, 16 k-points, 3 steps): 5.5 min on 16 vCPUs (AMD EPYC).", "VASP, MS2 single point with band energies (26 atoms, 25 k-points, bands at 142 k-points): 21 min on 16 vCPUs (Intel Xeon).", "Together these used 8.6 vCPU-hours."]}}